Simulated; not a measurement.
{"formula": "AgCuAlF6", "space_group": "P-31c", "property": "lattice thermal conductivity", "of": {"temperature_K": 300}, "method": {"name": "harmonic phonons by finite displacements in r²SCAN", "program": "Our DFT code for the forces and phonopy 4.13 for the interpolation, with our own scripts for the force constants and sums", "known_error": "In our tests of r²SCAN, 11 of 136 crystals with a measured structure had an imaginary mode, and in 7 crystals whose lowest mode was at 20i to 73i cm⁻¹, VASP's lay within 9 cm⁻¹ of it."}, "notes": ["Its magnetic state has less symmetry than its space group, as has any distortion that comes with it, which can split modes, and where it makes two kinds of one named point, the softer is listed.", "The remaining notes are on the crystal's structure and ground state.", "r²SCAN can choose the wrong magnetic order, or give one to a crystal that really has none."], "caution": "Some of these results are doubtful; see the notes after them.", "values": {"conductivity_W_per_m_K": null}, "structure": {"cell": {"a": 5.139, "c": 10.279}, "sites": [["Ag", "2b", 0, 0, 0], ["Cu", "2c", "1/3", "2/3", 0.25], ["Al", "2d", "2/3", "1/3", 0.25], ["F", "12i", 0.0309, 0.3867, 0.6506]], "relaxed_in": "r²SCAN", "starting_structure": "a calculated one from the Alexandria database"}, "ground_state": {"method": "r²SCAN", "program": "our DFT code", "energy_above_hull_meV_per_atom": 50, "magnetic_order": "antiferromagnetic", "kind_of_order_is_decided_in_this_method": false}, "notes_on_the_results": {"notes": ["No conductivity was calculated, since the Boltzmann equation needs every phonon to be real.", "There are imaginary modes at 5 of the 6 wavevectors that were calculated. The lowest calculated mode is 56i cm⁻¹ at M. It has 62% of its kinetic energy on F and 26% on Ag. F moves furthest. So the crystal would distort at 0 K, unless zero-point motion prevents it. Heat can make such a structure stable, which harmonic phonons can't show.", "The remaining notes are on the crystal's structure and ground state.", "The magnetic order is undecided, since the lowest states are too close to rank with confidence.", "The gap depends on the order: in r²SCAN and on the same k-points, another state, with a net moment of 1.0 μB per formula unit, has a gap that is 0.11 eV narrower.", "A distortion to a lower symmetry strains the crystal by up to 1.7% and shifts atoms by up to 0.09 Å, which is averaged out in the structure that is given.", "Without a U, the gap in r²SCAN of a compound with moments on an open d shell can be several times too narrow."]}, "run_times": {"this_property": ["Our DFT code, r²SCAN single point, 134 runs (spin-polarised): from 28 s (18 atoms, 240 k-points) to 3.0 min (36 atoms, 120 k-points) on 16 vCPUs, summing to 2.9 h.", "Our DFT code, PBEsol+U single point, 4 runs (18 atoms, spin-polarised): from 11 s to 19 s (both of those: 24 k-points, light settings) on 4 vCPUs (AMD EPYC), summing to 57 s.", "Our DFT code, PBEsol+U single point (18 atoms, 192 k-points, spin-polarised): 18 s on 16 vCPUs (AMD EPYC).", "Our DFT code, PBEsol+U search for the lowest filling of the orbitals, 2 runs (18 atoms, 12 k-points, spin-polarised, light settings): 11 to 24 s each on 4 vCPUs (AMD EPYC).", "Our DFT code, PBEsol+U relaxation, 3 runs (18 atoms, spin-polarised): from 20 s (108 k-points, 2 steps) to 23 s (48 k-points, 8 steps) on 16 vCPUs (AMD EPYC), summing to 64 s.", "Our DFT code, PBEsol+U single point with band energies, 2 runs (18 atoms, 160 k-points, spin-polarised): 29 s (bands at 49 k-points) and 42 s (bands at 181 k-points) on 16 vCPUs (AMD EPYC).", "Our DFT code, PBEsol+U DFPT permittivity and Born charges with their ground state (18 atoms, 108 k-points, further k-points of its own for the field's response, spin-polarised): 97 s on 16 vCPUs (AMD EPYC).", "phonopy, phonon spectrum and thermal properties from given force constants (18 atoms): 8 s on 4 vCPUs (AMD EPYC).", "phonopy, phonon density of states from given force constants (18 atoms): 4 s on 4 vCPUs (AMD EPYC).", "Together these used 48 vCPU-hours."]}}